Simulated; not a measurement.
{"material": "amorphous SiO₂/largely crystalline HfO₂ with an oxide layer of 75% Sr and 25% Te", "family": "dipole layers between amorphous silica and largely crystalline hafnia", "design": {"dopant": "Te", "codopant": "Sr", "share": 75}, "added_cations_1e14_per_cm2": {"Sr": 5.44, "Te": 1.81}, "method": "Learned potentials made this structure. NEP89 quenched the two films, and PET-MAD relaxed them, and then, with every mass set to 25 u, melted the middle of the stack at 5000 K, held it at 3200 K for 4.5 ps, cooled it to 1400 K in 9 ps and then to 100 K, and relaxed it. r²SCAN at 500 eV (PAW, Γ point, dipole correction) then relaxed it for up to 12 steps, towards 0.12 eV/Å. Atoms tagged 0 stayed where the potentials put them, and those tagged 2 moved as one body. The undoped stacks' and crystalline oxides' values were calculated beforehand in the DFT code, with the same PAW files. A threshold shift is the vacuum step of a blank, which is the same stack with a layer of HfO₂, less this stack's.", "check_against_measurements": "This method missed its check: for six elements, differences between mean shifts were 0.32 V off, where 0.25 was allowed and predicting no change gives 0.44. That supports a large change's direction, and not its size. The other quantities are unchecked. Measured with Sr alone, in other stacks: the most negative of five caps of unknown dose (Kirsch et al., Applied Physics Letters, 2008), whose shifts were 0.25 to 0.6 V in size (Sivasubramani et al., VLSI Symposium 2007). No measured shift was compared for Te.", "limits": "There is no silicon channel, gate metal or fixed charge, and the layer was put at the interface by hand. The potentials have no explicit long-range electrostatics. PET-MAD's energies favour large dipoles more than r²SCAN's do, so it probably exaggerates differences between layers. The slab's free faces can set its gap. The melt's height is fixed by an assumed volume for each oxide, which the added thickness mostly repeats.", "note": "This is one small glass. Its step scatters from glass to glass by 0.6 to 1.2 V, depending on the layer, so only the mean of many is a prediction. A state's shares are as the DFT code divides it among the atoms, and another division would give other shares.", "zero_of_the_shifts": "The blank only adds HfO₂ to HfO₂, which should shift nothing, yet its vacuum step lies 0.26 ± 0.05 V from that of the stack with no layer, for an unknown cause. So the zero of these shifts is unsure by about that much, and those from the blank were mostly more negative than the measured ones.", "threshold_shift_of_all_cells_V": {"mean": -1.175, "standard_error": 0.09, "cells": 128, "mean_from_the_stack_with_no_layer": -0.911}, "r2SCAN": {"vacuum_step_hafnia_less_silica_eV": 1.033, "slab_gap_eV": 2.947, "highest_filled_state_shares": {"O": 0.94, "Si": 0.0, "Hf": 0.04, "Sr": 0.02, "Te": 0.0}, "lowest_empty_state_shares": {"O": 0.49, "Si": 0.05, "Hf": 0.0, "Sr": 0.03, "Te": 0.43}, "threshold_shift_V": -2.728, "largest_force_left_eV_per_angstrom": 0.053, "dopants": {"Sr": {"effective_coordination_number": 4.88, "oxygen_bond_angstrom": 2.484, "share_of_its_oxygens_on_Si": 0.42, "share_of_its_oxygens_on_Hf": 0.46}, "Te": {"effective_coordination_number": 2.87, "oxygen_bond_angstrom": 1.881, "share_of_its_oxygens_on_Si": 0.17, "share_of_its_oxygens_on_Hf": 0.33}}, "Si_O_Si_bridges": 46, "oxygens_on_one_Si": 5, "O_O_bonds": 0}, "structure_from_the_learned_potentials": {"cell_angstrom": [10.5, 10.5, 29.0], "elements": "O O O O O Si Si O O O O O O O Si O O Si O O O Si Si Si Si O O Si O O O Si O Si O O O O O O O Si O O O Si O Si O O Si Si O O Si O Si O O Si Si O O O Si O Si O O Si O Si O O O O Hf Hf O Hf Hf O O O O O O O O Hf O O Hf Hf O Hf O Hf Hf O O O Hf O Hf Hf O Hf O Hf O O O O Hf O Hf Hf O Hf O Hf O Hf O O O O O O O O O O O O O O O Hf Hf Hf O O O O Sr Sr O O Te Sr O Sr Sr O O O O O Te Sr", "tags": "000100001100000111100001011101001111100100100110101111101101001110011110211212212211111222212122211111211222112122121222111211122212112221212112111111111111111111", "positions_angstrom": [[8.595, 2.858, 5.027], [7.49, 2.323, 7.338], [4.572, 2.184, 7.622], [4.011, 7.253, 14.438], [8.938, 7.068, 8.279], [7.246, 3.088, 5.928], [4.482, 1.883, 6.033], [7.182, 4.684, 6.211], [7.674, 3.454, 11.678], [4.521, 0.26, 9.386], [0.291, 10.341, 7.692], [3.583, 8.041, 5.575], [9.866, 8.601, 5.986], [5.073, 6.066, 6.14], [10.054, 2.414, 5.63], [10.147, 4.293, 11.344], [1.727, 6.292, 16.39], [4.728, 1.839, 9.213], [3.469, 2.557, 10.029], [5.875, 2.416, 5.348], [7.478, 7.368, 6.177], [3.532, 6.531, 6.179], [8.811, 2.454, 8.26], [4.226, 8.341, 11.684], [6.568, 6.095, 6.714], [8.834, 3.688, 9.242], [2.049, 10.249, 10.181], [3.66, 4.067, 10.757], [2.935, 6.519, 7.7], [3.688, 5.029, 9.477], [10.207, 0.818, 5.292], [3.209, 9.513, 6.163], [4.223, 6.753, 12.013], [9.956, 8.451, 11.4], [0.528, 9.294, 12.295], [2.219, 4.298, 11.492], [9.142, 1.181, 9.233], [2.65, 5.409, 5.366], [6.499, 6.269, 8.335], [6.06, 2.237, 10.04], [4.184, 0.282, 5.788], [2.167, 3.931, 5.907], [1.118, 5.495, 9.627], [8.343, 9.506, 7.804], [10.048, 2.59, 7.24], [7.674, 6.77, 9.319], [5.038, 4.021, 11.545], [9.527, 10.202, 8.702], [8.137, 5.764, 10.478], [0.786, 3.398, 5.203], [4.989, 6.386, 13.473], [1.865, 10.147, 11.856], [9.82, 9.29, 10.001], [3.834, 8.369, 10.109], [0.864, 5.477, 11.341], [2.064, 4.099, 7.541], [3.356, 9.667, 9.309], [3.083, 9.246, 12.453], [1.741, 9.798, 5.568], [8.641, 4.283, 10.728], [8.673, 8.107, 7.01], [3.147, 9.31, 7.765], [0.112, 6.993, 11.232], [5.673, 9.022, 12.036], [6.985, 8.038, 11.92], [3.262, 2.797, 5.502], [2.335, 5.307, 8.612], [7.046, 7.91, 10.268], [5.953, 1.828, 12.862], [6.148, 2.784, 11.653], [8.54, 8.48, 12.225], [0.245, 10.005, 6.102], [3.982, 2.813, 23.906], [2.606, 9.85, 19.859], [7.54, 4.504, 18.1], [1.54, 2.812, 23.967], [9.07, 1.047, 19.778], [2.69, 4.561, 23.541], [9.19, 8.061, 21.952], [1.339, 9.832, 18.143], [0.101, 6.311, 22.442], [9.23, 9.816, 23.902], [5.1, 6.244, 20.26], [2.611, 6.324, 19.869], [7.959, 9.593, 19.716], [5.076, 1.115, 18.382], [1.645, 9.701, 16.166], [9.23, 2.816, 23.905], [6.788, 2.814, 23.959], [2.689, 1.061, 23.54], [6.47, 1.064, 22.141], [5.107, 9.898, 20.328], [7.936, 4.563, 23.534], [3.679, 4.539, 19.846], [1.54, 9.81, 23.965], [0.103, 2.813, 22.436], [9.192, 1.07, 21.949], [1.135, 2.802, 18.697], [3.677, 1.084, 19.822], [7.886, 2.907, 20.039], [1.747, 3.532, 15.18], [2.533, 2.79, 20.177], [2.689, 8.06, 23.542], [6.472, 9.957, 16.56], [1.268, 6.282, 18.264], [5.351, 6.314, 22.432], [6.465, 4.564, 22.142], [7.936, 8.062, 23.534], [7.624, 1.157, 18.345], [6.41, 2.8, 18.605], [3.942, 1.064, 21.955], [10.4, 9.852, 20.308], [6.789, 6.314, 23.958], [3.982, 9.816, 23.912], [9.335, 8.077, 19.86], [3.941, 8.067, 21.955], [3.784, 8.09, 19.808], [7.939, 1.064, 23.532], [1.218, 1.062, 22.151], [0.105, 9.811, 22.436], [10.367, 6.29, 20.309], [8.977, 4.654, 19.708], [2.393, 4.386, 18.208], [5.352, 2.813, 22.433], [7.967, 6.574, 19.466], [0.972, 5.654, 13.077], [10.363, 2.789, 20.287], [1.216, 4.564, 22.155], [1.542, 6.311, 23.973], [3.985, 6.314, 23.909], [5.415, 8.158, 18.502], [6.79, 9.814, 23.96], [5.901, 6.397, 16.555], [2.399, 1.244, 18.078], [9.187, 4.569, 21.95], [3.938, 4.567, 21.952], [9.23, 6.313, 23.914], [4.999, 4.458, 18.295], [1.218, 8.058, 22.153], [6.355, 10.039, 18.616], [5.351, 9.814, 22.436], [6.231, 6.148, 18.447], [5.118, 2.834, 20.291], [6.467, 8.064, 22.143], [6.578, 6.891, 13.02], [0.035, 8.08, 18.233], [3.705, 4.91, 16.079], [1.051, 2.285, 10.404], [10.418, 1.072, 18.274], [6.255, 2.548, 16.281], [6.326, 0.93, 15.239], [4.415, 8.591, 16.285], [2.676, 8.123, 18.105], [2.342, 1.152, 15.029], [7.22, 4.751, 15.41], [1.7, 1.111, 12.428], [9.623, 4.933, 15.075], [4.533, 0.475, 15.104], [10.394, 4.548, 18.308], [5.175, 4.939, 14.076], [0.339, 4.033, 14.053], [1.475, 7.711, 14.62]]}, "structure_after_r2SCAN": {"cell_angstrom": [10.5, 10.5, 29.0], "elements": "O O O O O Si Si O O O O O O O Si O O Si O O O Si Si Si Si O O Si O O O Si O Si O O O O O O O Si O O O Si O Si O O Si Si O O Si O Si O O Si Si O O O Si O Si O O Si O Si O O O O Hf Hf O Hf Hf O O O O O O O O Hf O O Hf Hf O Hf O Hf Hf O O O Hf O Hf Hf O Hf O Hf O O O O Hf O Hf Hf O Hf O Hf O Hf O O O O O O O O O O O O O O O Hf Hf Hf O O O O Sr Sr O O Te Sr O Sr Sr O O O O O Te Sr", "tags": "000100001100000111100001011101001111100100100110101111101101001110011110211212212211111222212122211111211222112122121222111211122212112221212112111111111111111111", "positions_angstrom": [[8.595, 2.858, 5.027], [7.49, 2.323, 7.338], [4.572, 2.184, 7.622], [4.592, 7.161, 14.319], [8.938, 7.068, 8.279], [7.246, 3.088, 5.928], [4.482, 1.883, 6.033], [7.182, 4.684, 6.211], [7.654, 3.414, 11.661], [4.689, 0.177, 9.293], [0.291, 10.341, 7.692], [3.583, 8.041, 5.575], [9.866, 8.601, 5.986], [5.073, 6.066, 6.14], [10.054, 2.414, 5.63], [10.098, 4.379, 11.374], [2.544, 6.382, 16.266], [4.752, 1.775, 9.187], [3.433, 2.394, 9.969], [5.875, 2.416, 5.348], [7.478, 7.368, 6.177], [3.532, 6.531, 6.179], [8.811, 2.454, 8.26], [4.47, 8.187, 11.618], [6.568, 6.095, 6.714], [8.868, 3.682, 9.249], [2.265, 10.14, 10.243], [3.583, 3.898, 10.703], [2.935, 6.519, 7.7], [3.664, 4.924, 9.468], [10.207, 0.818, 5.292], [3.209, 9.513, 6.163], [4.712, 6.616, 11.877], [10.052, 8.548, 11.399], [0.723, 9.254, 12.266], [2.098, 4.095, 11.327], [9.107, 1.172, 9.222], [2.65, 5.409, 5.366], [6.499, 6.269, 8.335], [6.061, 2.277, 9.977], [4.184, 0.282, 5.788], [2.167, 3.931, 5.907], [1.156, 5.685, 9.622], [8.343, 9.506, 7.804], [10.048, 2.59, 7.24], [7.687, 6.772, 9.312], [4.897, 3.845, 11.592], [9.527, 10.202, 8.702], [7.988, 5.704, 10.449], [0.786, 3.398, 5.203], [5.543, 6.326, 13.325], [2.137, 9.992, 11.912], [9.983, 9.362, 9.98], [4.05, 8.271, 10.043], [0.807, 5.554, 11.265], [2.064, 4.099, 7.541], [3.513, 9.586, 9.301], [3.25, 8.93, 12.437], [1.741, 9.798, 5.568], [8.605, 4.28, 10.731], [8.673, 8.107, 7.01], [3.147, 9.31, 7.765], [-0.106, 6.997, 11.221], [5.81, 9.058, 11.968], [7.208, 8.23, 11.852], [3.262, 2.797, 5.502], [2.335, 5.307, 8.612], [7.278, 8.032, 10.212], [5.996, 1.659, 12.736], [6.131, 2.731, 11.626], [8.663, 8.875, 12.185], [0.245, 10.005, 6.102], [4.991, 2.988, 23.657], [3.599, 10.022, 19.64], [8.487, 4.667, 17.828], [2.55, 2.987, 23.718], [10.031, 1.225, 19.534], [3.699, 4.736, 23.292], [10.199, 8.236, 21.703], [2.246, 9.996, 18.016], [1.11, 6.486, 22.193], [10.24, 9.991, 23.654], [6.112, 6.41, 19.996], [3.62, 6.495, 19.697], [8.931, 9.768, 19.46], [6.052, 1.268, 18.127], [2.427, 9.855, 16.012], [10.239, 2.991, 23.656], [7.798, 2.988, 23.71], [3.698, 1.236, 23.291], [7.479, 1.239, 21.892], [6.107, 10.065, 20.068], [8.945, 4.738, 23.285], [4.674, 4.698, 19.63], [2.549, 9.985, 23.716], [1.112, 2.988, 22.187], [10.202, 1.244, 21.7], [2.11, 2.968, 18.504], [4.667, 1.252, 19.586], [8.859, 3.076, 19.779], [2.524, 3.746, 14.893], [3.524, 2.945, 19.963], [3.698, 8.235, 23.293], [7.468, 10.064, 16.279], [2.205, 6.453, 18.166], [6.36, 6.489, 22.183], [7.475, 4.739, 21.894], [8.946, 8.237, 23.285], [8.588, 1.319, 18.093], [7.376, 2.96, 18.36], [4.951, 1.239, 21.706], [11.403, 10.019, 20.012], [7.799, 6.489, 23.709], [4.992, 9.991, 23.663], [10.272, 8.248, 19.624], [4.95, 8.242, 21.706], [4.78, 8.261, 19.577], [8.948, 1.239, 23.283], [2.227, 1.237, 21.902], [1.114, 9.986, 22.187], [11.353, 6.464, 20.039], [9.936, 4.819, 19.464], [3.338, 4.567, 18.047], [6.361, 2.988, 22.184], [8.94, 6.747, 19.18], [1.346, 5.818, 12.843], [11.332, 2.949, 20.059], [2.225, 4.739, 21.906], [2.551, 6.486, 23.724], [4.994, 6.489, 23.66], [6.381, 8.323, 18.233], [7.799, 9.989, 23.711], [6.78, 6.553, 16.288], [3.359, 1.414, 17.845], [10.196, 4.744, 21.701], [4.947, 4.742, 21.703], [10.24, 6.488, 23.665], [5.955, 4.618, 18.035], [2.227, 8.232, 21.904], [7.324, 10.198, 18.356], [6.36, 9.989, 22.188], [7.187, 6.311, 18.188], [6.11, 3.002, 20.035], [7.476, 8.239, 21.894], [7.035, 7.011, 12.901], [0.962, 8.24, 17.998], [4.492, 5.037, 15.929], [1.006, 2.053, 10.701], [11.37, 1.264, 18.033], [7.157, 2.637, 16.019], [7.096, 1.004, 15.031], [5.29, 8.628, 16.04], [3.608, 8.268, 17.911], [3.178, 1.303, 14.971], [7.99, 4.862, 15.207], [2.1, 0.941, 12.537], [10.416, 5.225, 15.071], [5.329, 0.503, 15.156], [11.344, 4.68, 18.094], [5.897, 4.887, 13.868], [0.972, 4.204, 14.002], [1.962, 7.848, 14.705]]}, "run_times": ["melt and quench of 2 cells with the learned potential PET-MAD, 64 runs (162 atoms): 2,706 to 5,179 s each on 4 vCPUs (AMD EPYC, Intel Xeon).", "r²SCAN relaxation, 128 runs (162 atoms): 121 to 1,333 s each on 16 vCPUs (AMD EPYC, Intel Xeon).", "HSE06 single point, 4 runs (162 atoms): 609 to 1,243 s each on 16 vCPUs (AMD EPYC, Intel Xeon)."]}